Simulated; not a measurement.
{"material": "amorphous SiO₂/largely crystalline HfO₂ with an oxide layer of 75% Na and 25% Ga", "family": "dipole layers between amorphous silica and largely crystalline hafnia", "design": {"dopant": "Ga", "codopant": "Na", "share": 75}, "added_cations_1e14_per_cm2": {"Ga": 1.81, "Na": 5.44}, "method": "Learned potentials made this structure. NEP89 quenched the two films, and PET-MAD relaxed them, and then, with every mass set to 25 u, melted the middle of the stack at 5000 K, held it at 3200 K for 4.5 ps, cooled it to 1400 K in 9 ps and then to 100 K, and relaxed it. r²SCAN at 500 eV (PAW, Γ point, dipole correction) then relaxed it for up to 12 steps, towards 0.12 eV/Å. Atoms tagged 0 stayed where the potentials put them, and those tagged 2 moved as one body. The undoped stacks' and crystalline oxides' values were calculated beforehand in the DFT code, with the same PAW files. A threshold shift is the vacuum step of a blank, which is the same stack with a layer of HfO₂, less this stack's.", "check_against_measurements": "This method missed its check: for six elements, differences between mean shifts were 0.32 V off, where 0.25 was allowed and predicting no change gives 0.44. That supports a large change's direction, and not its size. The other quantities are unchecked. No measured shift was compared for Ga. No measured shift was compared for Na.", "limits": "There is no silicon channel, gate metal or fixed charge, and the layer was put at the interface by hand. The potentials have no explicit long-range electrostatics. PET-MAD's energies favour large dipoles more than r²SCAN's do, so it probably exaggerates differences between layers. The slab's free faces can set its gap. The melt's height is fixed by an assumed volume for each oxide, which the added thickness mostly repeats.", "note": "This is one small glass. Its step scatters from glass to glass by 0.6 to 1.2 V, depending on the layer, so only the mean of many is a prediction. A state's shares are as the DFT code divides it among the atoms, and another division would give other shares.", "zero_of_the_shifts": "The blank only adds HfO₂ to HfO₂, which should shift nothing, yet its vacuum step lies 0.26 ± 0.05 V from that of the stack with no layer, for an unknown cause. So the zero of these shifts is unsure by about that much, and those from the blank were mostly more negative than the measured ones.", "threshold_shift_of_all_cells_V": {"mean": -1.174, "standard_error": 0.081, "cells": 125, "mean_from_the_stack_with_no_layer": -0.91}, "r2SCAN": {"vacuum_step_hafnia_less_silica_eV": 0.089, "slab_gap_eV": 3.632, "highest_filled_state_shares": {"O": 0.94, "Si": 0.0, "Hf": 0.05, "Ga": 0.01, "Na": 0.0}, "lowest_empty_state_shares": {"O": 0.62, "Si": 0.14, "Hf": 0.08, "Ga": 0.02, "Na": 0.14}, "threshold_shift_V": -0.863, "largest_force_left_eV_per_angstrom": 0.1, "dopants": {"Ga": {"effective_coordination_number": 3.82, "oxygen_bond_angstrom": 1.845, "share_of_its_oxygens_on_Si": 0.38, "share_of_its_oxygens_on_Hf": 0.75}, "Na": {"effective_coordination_number": 4.21, "oxygen_bond_angstrom": 2.359, "share_of_its_oxygens_on_Si": 0.76, "share_of_its_oxygens_on_Hf": 0.41}}, "Si_O_Si_bridges": 40, "oxygens_on_one_Si": 15, "O_O_bonds": 0}, "structure_from_the_learned_potentials": {"cell_angstrom": [10.5, 10.5, 28.0], "elements": "O O O O O O Si O O O O Si O Si O O O O O O Si Si O O O Si O O Si Si O O Si O O O Si Si O O O Si O Si O Si O O O O O Si Si Si O O Si Si O Si O Si O Si O O O Si O O O Si O O O Hf O O O Hf Hf Hf O O O Hf Hf O O O O O O O O O O O Hf O O Hf O Hf O Hf O O Hf Hf O O Hf O O Hf Hf Hf O O O O O Hf Hf Hf O O O O O O Hf O O O Hf Hf O O Hf Hf O O Ga Na O O Na O O Na O Ga O Na Na Na", "tags": "10001101011011010100010001101011110100110100101110011000110110110010001012112222121121221212222111111221211221212112211222212111121221121112221211111111111111", "positions_angstrom": [[0.539, 6.232, 13.348], [0.661, 9.747, 8.088], [6.392, 0.08, 5.823], [7.056, 6.276, 7.713], [8.97, 1.179, 11.936], [6.561, 4.421, 9.522], [3.548, 4.322, 8.335], [5.141, 9.963, 14.671], [1.014, 5.761, 5.465], [2.363, 8.589, 10.12], [0.164, 9.022, 14.108], [2.032, 4.522, 5.764], [4.045, 6.972, 11.463], [6.477, 9.276, 9.829], [0.21, 8.219, 5.97], [8.563, 2.015, 9.372], [8.786, 9.761, 6.813], [3.546, 5.379, 9.536], [6.623, 9.384, 8.238], [3.448, 2.837, 8.982], [7.683, 5.137, 8.644], [3.711, 8.498, 11.045], [4.848, 4.446, 7.366], [6.923, 8.059, 5.888], [3.56, 4.6, 5.112], [10.499, 5.594, 9.304], [4.905, 4.426, 11.588], [0.083, 6.417, 7.877], [1.676, 9.968, 9.4], [8.781, 2.547, 7.838], [7.19, 7.916, 10.415], [2.413, 4.93, 11.958], [3.728, 9.358, 14.079], [3.547, 9.301, 12.46], [0.452, 0.403, 5.71], [4.336, 5.703, 15.526], [10.4, 6.648, 6.267], [6.131, 1.59, 6.391], [0.236, 4.084, 9.257], [0.006, 3.871, 12.264], [1.228, 3.154, 5.315], [3.81, 7.113, 16.075], [7.602, 1.926, 6.95], [0.953, 1.858, 6.276], [0.519, 6.236, 10.73], [5.069, 4.354, 5.759], [8.726, 5.943, 9.743], [4.943, 9.142, 10.248], [6.994, 2.739, 11.434], [2.431, 1.623, 6.886], [10.278, 2.245, 7.33], [9.028, 1.013, 15.916], [7.94, 1.493, 10.789], [3.51, 1.493, 8.078], [5.62, 2.829, 5.439], [5.017, 1.381, 7.544], [8.034, 6.762, 11.18], [6.414, 4.216, 11.12], [8.871, 6.285, 5.78], [3.694, 5.424, 11.152], [0.912, 0.154, 10.596], [7.275, 6.494, 6.122], [7.282, 5.442, 11.797], [0.806, 5.221, 12.104], [2.263, 4.556, 7.376], [8.531, 4.134, 7.706], [7.054, 0.12, 10.552], [10.399, 9.663, 6.643], [6.222, 5.468, 5.367], [3.064, 0.186, 8.887], [2.671, 10.489, 14.655], [7.186, 9.444, 6.702], [7.922, 7.868, 15.359], [4.004, 10.233, 22.875], [4.449, 6.535, 19.147], [9.234, 3.091, 18.697], [9.241, 2.587, 20.874], [7.501, 7.793, 22.83], [7.506, 10.236, 22.878], [5.752, 3.834, 22.458], [5.805, 1.946, 18.613], [7.503, 1.176, 21.353], [9.308, 5.009, 17.899], [7.625, 1.006, 19.236], [4.002, 2.54, 22.825], [9.732, 7.355, 14.367], [4.007, 6.421, 21.352], [9.254, 0.057, 21.064], [2.63, 1.479, 17.067], [4.001, 4.984, 22.883], [5.721, 0.319, 17.228], [2.247, 2.58, 20.873], [0.507, 4.98, 22.888], [9.249, 7.834, 20.872], [5.756, 0.058, 21.061], [6.644, 5.569, 16.926], [8.842, 7.48, 12.349], [5.22, 2.76, 16.762], [2.574, 2.771, 18.627], [7.314, 6.428, 19.247], [0.739, 3.756, 18.771], [5.756, 9.086, 22.45], [5.749, 2.584, 20.87], [8.17, 6.636, 17.318], [7.502, 4.985, 22.887], [9.36, 10.211, 18.889], [3.739, 9.199, 18.918], [0.497, 2.538, 22.828], [9.251, 3.835, 22.462], [5.869, 5.062, 18.689], [5.755, 5.305, 21.068], [1.226, 9.334, 17.055], [7.504, 6.424, 21.358], [2.519, 6.95, 17.08], [7.177, 3.53, 18.864], [2.257, 9.082, 22.45], [0.507, 6.418, 21.355], [5.386, 8.262, 18.814], [3.684, 2.674, 14.725], [2.263, 7.83, 20.866], [7.496, 2.542, 22.83], [4.011, 7.791, 22.823], [9.255, 5.308, 21.075], [1.929, 8.395, 18.66], [4.003, 1.172, 21.35], [0.849, 5.477, 17.563], [0.842, 6.62, 19.12], [8.954, 2.356, 16.806], [10.459, 1.329, 19.054], [0.512, 7.789, 22.822], [0.379, 9.258, 19.516], [2.255, 5.302, 21.065], [9.254, 9.087, 22.455], [3.35, 7.943, 14.726], [5.06, 8.004, 16.726], [0.505, 10.229, 22.881], [6.85, 9.498, 16.133], [4.171, 1.158, 15.906], [8.942, 10.187, 16.883], [2.252, 0.054, 21.062], [0.502, 1.17, 21.355], [2.253, 3.834, 22.458], [7.35, 8.595, 17.946], [5.756, 7.833, 20.866], [3.984, 4.016, 15.946], [0.599, 8.352, 11.697], [4.287, 3.812, 18.837], [4.018, 1.351, 19.301], [8.709, 3.036, 13.204], [10.453, 1.037, 15.098], [10.11, 6.575, 16.183], [0.491, 0.66, 12.749], [7.742, 0.583, 14.989], [1.017, 9.998, 15.458], [2.332, 4.143, 16.895], [7.865, 9.971, 12.961], [0.415, 2.37, 10.478], [1.442, 2.7, 15.317]]}, "structure_after_r2SCAN": {"cell_angstrom": [10.5, 10.5, 28.0], "elements": "O O O O O O Si O O O O Si O Si O O O O O O Si Si O O O Si O O Si Si O O Si O O O Si Si O O O Si O Si O Si O O O O O Si Si Si O O Si Si O Si O Si O Si O O O Si O O O Si O O O Hf O O O Hf Hf Hf O O O Hf Hf O O O O O O O O O O O Hf O O Hf O Hf O Hf O O Hf Hf O O Hf O O Hf Hf Hf O O O O O Hf Hf Hf O O O O O O Hf O O O Hf Hf O O Hf Hf O O Ga Na O O Na O O Na O Ga O Na Na Na", "tags": "10001101011011010100010001101011110100110100101110011000110110110010001012112222121121221212222111111221211221212112211222212111121221121112221211111111111111", "positions_angstrom": [[0.638, 6.331, 13.267], [0.661, 9.747, 8.088], [6.392, 0.08, 5.823], [7.056, 6.276, 7.713], [9.017, 1.21, 11.849], [6.559, 4.431, 9.517], [3.548, 4.322, 8.335], [5.119, 10.082, 14.38], [1.014, 5.761, 5.465], [2.345, 8.532, 9.98], [0.176, 9.175, 13.886], [2.032, 4.522, 5.764], [3.969, 6.973, 11.456], [6.472, 9.264, 9.821], [0.21, 8.219, 5.97], [8.53, 2.008, 9.351], [8.786, 9.761, 6.813], [3.556, 5.385, 9.524], [6.623, 9.384, 8.238], [3.448, 2.837, 8.982], [7.683, 5.137, 8.644], [3.675, 8.469, 10.927], [4.848, 4.446, 7.366], [6.923, 8.059, 5.888], [3.56, 4.6, 5.112], [10.509, 5.573, 9.289], [4.909, 4.444, 11.581], [0.083, 6.417, 7.877], [1.682, 9.955, 9.372], [8.781, 2.547, 7.838], [7.197, 7.911, 10.384], [2.401, 4.86, 11.913], [3.696, 9.477, 13.842], [3.474, 9.397, 12.238], [0.452, 0.403, 5.71], [4.341, 5.826, 15.227], [10.4, 6.648, 6.267], [6.131, 1.59, 6.391], [0.215, 4.055, 9.248], [-0.032, 3.933, 12.309], [1.228, 3.154, 5.315], [3.814, 7.225, 15.802], [7.602, 1.926, 6.95], [0.953, 1.858, 6.276], [0.556, 6.222, 10.682], [5.069, 4.354, 5.759], [8.738, 5.939, 9.715], [4.931, 9.057, 10.137], [6.976, 2.739, 11.413], [2.431, 1.623, 6.886], [10.278, 2.245, 7.33], [9.015, 1.144, 15.633], [7.914, 1.497, 10.775], [3.51, 1.493, 8.078], [5.62, 2.829, 5.439], [5.017, 1.381, 7.544], [8.048, 6.758, 11.13], [6.417, 4.227, 11.122], [8.871, 6.285, 5.78], [3.68, 5.411, 11.148], [0.921, 0.129, 10.566], [7.275, 6.494, 6.122], [7.289, 5.464, 11.769], [0.817, 5.246, 12.084], [2.263, 4.556, 7.376], [8.531, 4.134, 7.706], [7.025, 0.113, 10.554], [10.399, 9.663, 6.643], [6.222, 5.468, 5.367], [3.064, 0.186, 8.887], [2.646, 10.626, 14.381], [7.186, 9.444, 6.702], [7.954, 8.018, 15.061], [4.012, 10.338, 22.536], [4.461, 6.656, 18.818], [9.229, 3.196, 18.386], [9.248, 2.692, 20.535], [7.508, 7.898, 22.491], [7.514, 10.341, 22.539], [5.759, 3.939, 22.119], [5.818, 2.07, 18.29], [7.511, 1.281, 21.014], [9.314, 5.101, 17.59], [7.647, 1.117, 18.901], [4.009, 2.645, 22.486], [9.791, 7.493, 14.202], [4.014, 6.526, 21.013], [9.261, 0.162, 20.725], [2.641, 1.594, 16.707], [4.008, 5.089, 22.544], [5.725, 0.449, 16.906], [2.254, 2.685, 20.533], [0.514, 5.085, 22.548], [9.256, 7.939, 20.533], [5.763, 0.162, 20.721], [6.677, 5.687, 16.6], [8.922, 7.495, 12.221], [5.256, 2.886, 16.426], [2.574, 2.862, 18.279], [7.32, 6.539, 18.918], [0.747, 3.858, 18.46], [5.764, 9.19, 22.111], [5.757, 2.689, 20.53], [8.182, 6.752, 17.051], [7.509, 5.09, 22.548], [9.392, 10.293, 18.583], [3.736, 9.322, 18.608], [0.504, 2.643, 22.489], [9.258, 3.94, 22.123], [5.864, 5.177, 18.354], [5.763, 5.41, 20.729], [1.148, 9.444, 16.814], [7.511, 6.529, 21.018], [2.53, 7.061, 16.806], [7.179, 3.654, 18.55], [2.265, 9.187, 22.111], [0.515, 6.523, 21.016], [5.384, 8.398, 18.504], [3.724, 2.808, 14.39], [2.27, 7.934, 20.526], [7.504, 2.647, 22.491], [4.018, 7.896, 22.484], [9.262, 5.413, 20.736], [1.929, 8.501, 18.39], [4.011, 1.276, 21.011], [0.859, 5.572, 17.284], [0.826, 6.73, 18.82], [8.909, 2.501, 16.482], [10.461, 1.43, 18.702], [0.519, 7.894, 22.483], [0.414, 9.383, 19.28], [2.262, 5.407, 20.726], [9.262, 9.192, 22.116], [3.314, 8.064, 14.477], [5.068, 8.118, 16.426], [0.512, 10.334, 22.542], [6.863, 9.63, 15.851], [4.198, 1.293, 15.566], [8.934, 10.315, 16.575], [2.259, 0.159, 20.722], [0.51, 1.275, 21.016], [2.26, 3.939, 22.119], [7.352, 8.734, 17.654], [5.764, 7.938, 20.526], [4.004, 4.134, 15.637], [0.652, 8.372, 11.619], [4.289, 3.922, 18.48], [4.026, 1.475, 18.956], [8.698, 2.973, 13.276], [10.459, 1.198, 14.848], [10.13, 6.734, 15.989], [0.562, 0.694, 12.644], [7.745, 0.727, 14.68], [1.022, 10.179, 15.249], [2.343, 4.252, 16.565], [8.08, 9.894, 12.815], [0.289, 2.361, 10.525], [1.47, 2.899, 14.875]]}, "run_times": ["melt and quench of 2 cells with the learned potential PET-MAD, 64 runs (158 atoms): 2,685 to 6,241 s each on 4 vCPUs (AMD EPYC, Intel Xeon).", "r²SCAN relaxation, 125 runs (158 atoms): 138 to 780 s each on 16 vCPUs (AMD EPYC, Intel Xeon).", "HSE06 single point, 4 runs (158 atoms): 514 to 1,085 s each on 16 vCPUs (AMD EPYC, Intel Xeon)."]}